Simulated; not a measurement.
{"formula": "TaFeNiIr", "space_group": "Pmmm", "property": "magnetic moments under pressure", "method": {"name": "r²SCAN, from cells of slightly less and more volume with the shape and atoms relaxed, at 0 K", "program": "dft", "known_error": "In our tests of r²SCAN on three strongly magnetic metals, the net moment's fall with pressure was within 12% of the measured one in two of them, but three times too small in YFe₂, and in 29 crystals whose d ln m/d ln V was 1 or more, another meta-GGA found no magnetic order in half, and typically differed by a factor of two in the rest."}, "notes": ["The values leave out spin–orbit coupling.", "The remaining notes are on the crystal's structure and ground state.", "r²SCAN puts the magnetic metals Cr, Fe and Co too low in energy beside many of their compounds, so one that has been made can seem unstable, most of all where that element is among its competing phases.", "r²SCAN can give a metal moments that are too large, or that the real one lacks, and can choose the wrong order."], "values": {"log_moment_slope_with_log_volume": 1.62, "hydrostatic_bulk_modulus_GPa": 245}, "structure": {"cell": {"a": 3.74, "b": 3.779, "c": 3.773}, "sites": [["Ta", "1a", 0, 0, 0], ["Fe", "1f", 0.5, 0.5, 0], ["Ni", "1d", 0.5, 0, 0.5], ["Ir", "1g", 0, 0.5, 0.5]], "relaxed_in": "r²SCAN", "starting_structure": "a calculated one from the Alexandria database"}, "ground_state": {"method": "r²SCAN", "program": "dft", "energy_above_hull_meV_per_atom": 40, "magnetic_order": "ferromagnetic"}, "notes_on_the_results": {"notes": ["With 2% less and more volume (steps of 0.02 in ln V), and the shape and atoms relaxed, in the same magnetic order, the pressure changes by +5.13 and −4.65 GPa, which is a bulk modulus of 245 GPa. Each 1% of volume changes a by 0.47%, b by 0.27% and c by 0.26%.", "The integral of the spin density's size, which is 0.84 μB per atom, changes by −3.22% when squeezed and by +3.27% when stretched, so d ln m/d ln V is 1.62. The net moment changes by −0.028 and +0.027 μB per formula unit."]}, "run_times": {"this_property": ["r²SCAN relaxation in a fixed cell, 6 runs (4 atoms, 4,056 k-points, spin-polarised, 1 step): 12 to 23 s each on 16 vCPUs, summing to 1.8 min."]}}